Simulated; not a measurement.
{"formula": "Y4SiSe2", "space_group": "Cmcm", "property": "Bader charges", "method": {"name": "r²SCAN+rVV10, with Bader's analysis of the density", "program": "our DFT code", "known_error": "In our tests on over 100 crystals, our DFT code's and VASP's mean charges of an element differed by 0.01 e in the median, and by about 0.3 e at most, in perchlorates, where our DFT code's match a calculation with all the electrons."}, "notes": ["Sites are numbered by element in the order of the structure's list, and are given only where an element's atoms differ by 0.05 e or more.", "A Bader charge is not an oxidation state: in a salt it's usually smaller, and in an alloy it also counts how the atoms share the space.", "Our own script averages the atoms' charges, and gives any maximum of the density on a bond between two like atoms of a non-metal or metalloid to those atoms.", "Electrons between the atoms, as in an electride, count as an atom's unless the density has a maximum there."], "caution": "The crystal's structure or ground state is in some doubt; see the notes after the results.", "values": {"mean_charges_e": {"Y": 1.47, "Si": -2.41, "Se": -1.74}, "charges_of_unlike_sites_e": {"Y1": 1.58, "Y2": 1.5, "Y3": 1.4}, "mean_basin_volumes_Å3": {"Y": 18.8, "Si": 38.8, "Se": 31.4}}, "structure": {"cell": {"a": 4.019, "b": 13.083, "c": 13.466}, "sites": [["Y", "4a", 0, 0, 0], ["Y", "4c", 0, 0.4522, 0.25], ["Y", "8f", 0, 0.2811, 0.6271], ["Si", "4c", 0, 0.106, 0.25], ["Se", "8f", 0, 0.3613, 0.064]], "relaxed_in": "r²SCAN+rVV10", "starting_structure": "a calculated one from the Alexandria database"}, "ground_state": {"method": "r²SCAN+rVV10", "program": "our DFT code", "energy_above_hull_meV_per_atom": 90, "magnetic_order": "antiferromagnetic"}, "notes_on_the_results": {"notes": ["The remaining notes are on the crystal's structure and ground state.", "Only some starts reach its moments, and DFT often gives such a metal moments that the real one lacks, so this one's may not be real."]}, "run_times": {"this_property": ["Our DFT code, r²SCAN+rVV10 single point with Bader charges (28 atoms, 144 k-points, spin-polarised): 3.7 min on 16 vCPUs (AMD EPYC)."]}}